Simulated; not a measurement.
{"material": "amorphous Si₀.₈Al₀.₂O₁.₉ on monolayer MoTe₂", "family": "amorphous insulators on monolayer channels", "design": {"channel": "MoTe2", "host": "Si", "guest": "Al", "share": 0.2, "nitrogen": 0}, "what": "one periodic stack of amorphous Si₀.₈Al₀.₂O₁.₉ and monolayer MoTe₂, with two interfaces", "formula": "Al12Mo12H8O118Si48Te24", "method": "A stack is periodic, with one perfect trigonal prismatic sheet of 12 formula units between the two faces of a film of the insulator. The film was melted and quenched alone by the learned potential PET-MAD, with every mass set to 25 u, and four hydrogens on each face, which extra anions balance (two H₂O in an oxide). Restraints kept it within 21 Å, the anions apart, and each hydrogen on an anion near its face. That potential, with D3's dispersion, laid the sheet on the film and set the stack's height. Then r²SCAN+rVV10 relaxed its atoms for up to about eight steps at Γ, and r²SCAN at one other k-point lined up the sheet and the film's middle by the potentials at their atoms. The insulator's edges are medians over 6 cells of the glass alone, which PET-MAD quenched and r²SCAN relaxed. They are from PBE0 with 1/ε∞ of exact exchange, in one snapshot of PET-MAD's zero-point and 300 K vibrations. The sheet is cut from the 2H crystal, as r²SCAN+rVV10 relaxes that. Its edges are the free sheet's in HSE06, each moved as spin–orbit coupling moves r²SCAN's. The code is our DFT code, but for the crystal, the spin–orbit shifts and the glass's ε∞, which are VASP's.", "check_against_measurements": {"summary": "This method failed its check, against 20 barriers for holes by photoemission on MoS₂ and WS₂ of one or more layers. A change of insulator was 1.31 eV off (root mean square), where 0.5 was allowed and predicting no change gives 1.28. The values were 1.0 eV off, and the worst, one each of TiO₂ and ZnO, 2.5 eV. Three changes of channel on silica were 0.95 eV off, against 0.57. Six conduction edges by internal photoemission were from 0.4 eV too low to 1.4 eV too high. These figures are from before hydrogen was tethered to the anions in the melt. The channel's gap, which the barrier for electrons subtracts, is unchecked, as are the density, the permittivity and the bonds.", "properties": {}}, "caveats": ["The barriers rest on the dipoles of the film's faces, which the potential and the assumed amount of hydrogen set, and the standard errors leave that out. The potential feels no long-range field, and nothing keeps a film unpolarised. So a stack's barriers are for the film's middle, between faces whose own can differ by 2 eV. An insulator that is grown on a sheet may meet it quite differently, and its screening of the sheet's gap isn't included.", "A stack has a gap if r²SCAN gives it over 0.3 eV at its one k-point. The others are averaged in, and the mean is unsound if they are the majority.", "By our own rule, a cell is partly crystallised if its cations' strongest Bragg peak is over half a perfect crystal's. Glassy ones have 0.15 to 0.4 of it, and some lie between.", "The hybrid's gaps of these glasses can miss those of real films by about 2 eV either way. Silica's is 9.9 eV against a measured 8.9 (Afanas'ev and Stesmans, 2000).", "The quick quench leaves defects in some films, such as molecules of water, or silicon with under four anions."], "against_photoemission": "This very pair wasn't compared. In the check's SiO₂ on multilayer MoTe₂, the insulator's conduction edge over the channel's valence edge is 0.28 eV below one group's measured value. This design may miss by another amount.", "this_stack": {"electron_barrier_ev": 2.672, "hole_barrier_ev": 4.932, "r2scan_gap_at_one_k_point_ev": 1.525}, "mean_of_all_stacks": {"electron_barrier_ev": 2.164, "hole_barrier_ev": 5.44, "percent_with_a_gap": 100.0}, "partly_crystallised": false, "strongest_bragg_peak_of_the_cations": 0.137, "closest_pair_across_without_hydrogen": {"atoms": "Te–O", "angstrom": 3.08}, "hydrogens_on_no_anion": 0, "oxygens_with_two_or_more_hydrogens": 0, "silicons_with_under_four_anions": 0, "quench_ps": 13.8, "structure_from_learned_potential": {"lattice_angstrom": [[12.271, 0.0, 0.0], [-6.135, 10.627, 0.0], [0.0, 0.0, 27.814]], "sites_fractional": [["Mo", 0.1567, 0.6645, 0.0647], ["Te", 0.826, 0.3311, 0.9999], ["Te", 0.8257, 0.3325, 0.1289], ["Mo", 0.3227, 0.9972, 0.0639], ["Te", 0.9921, 0.6649, 0.9992], ["Te", 0.9905, 0.6651, 0.1287], ["Mo", 0.1586, 0.1654, 0.064], ["Te", 0.825, 0.8328, 0.9998], ["Te", 0.8256, 0.8317, 0.1288], ["Mo", 0.3262, 0.4985, 0.0645], ["Te", 0.9917, 0.1644, 0.9993], ["Te", 0.993, 0.1661, 0.1292], ["Mo", 0.4917, 0.833, 0.0649], ["Te", 0.16, 0.4986, 0.0002], ["Te", 0.1577, 0.4977, 0.1281], ["Mo", 0.491, 0.3323, 0.0634], ["Te", 0.1578, 0.9982, 0.9988], ["Te", 0.1574, 0.9983, 0.1285], ["Mo", 0.6584, 0.6656, 0.0642], ["Te", 0.3243, 0.332, 0.9991], ["Te", 0.3252, 0.3313, 0.1288], ["Mo", 0.8263, 0.9996, 0.0649], ["Te", 0.4916, 0.667, 0.0001], ["Te", 0.4924, 0.6662, 0.129], ["Mo", 0.6592, 0.1656, 0.0644], ["Te", 0.3225, 0.8294, 0.0006], ["Te", 0.3237, 0.8319, 0.1291], ["Mo", 0.8252, 0.4987, 0.0639], ["Te", 0.4913, 0.1633, 0.9993], ["Te", 0.4897, 0.165, 0.1271], ["Mo", 0.9919, 0.8318, 0.0639], ["Te", 0.6583, 0.4991, 0.999], ["Te", 0.6578, 0.4979, 0.1282], ["Mo", 0.9918, 0.3309, 0.0641], ["Te", 0.6604, 0.9991, 0.0006], ["Te", 0.6589, 0.0, 0.1293], ["O", 0.9166, 0.9186, 0.6247], ["Si", 0.902, 0.5212, 0.5233], ["Al", 0.2815, 0.2532, 0.4846], ["Si", 0.6605, 0.5351, 0.6068], ["O", 0.2807, 0.5052, 0.231], ["O", 0.1026, 0.9348, 0.7021], ["O", 0.1772, 0.0428, 0.6158], ["Si", 0.3688, 0.6226, 0.3714], ["O", 0.6049, 0.6366, 0.4844], ["O", 0.1716, 0.3633, 0.303], ["Si", 0.1931, 0.9653, 0.8476], ["O", 0.469, 0.385, 0.3664], ["O", 0.0387, 0.1885, 0.3683], ["O", 0.9588, 0.9014, 0.5114], ["Al", 0.7276, 0.4877, 0.7049], ["O", 0.0251, 0.4814, 0.9017], ["Al", 0.3652, 0.3201, 0.7602], ["O", 0.6465, 0.8531, 0.8307], ["Si", 0.9394, 0.7729, 0.8365], ["O", 0.3805, 0.5818, 0.3173], ["O", 0.0152, 0.55, 0.326], ["Si", 0.3525, 0.5753, 0.782], ["Si", 0.1281, 0.4981, 0.4289], ["Si", 0.7521, 0.3818, 0.4305], ["O", 0.6528, 0.7799, 0.672], ["Al", 0.4794, 0.3541, 0.4258], ["Si", 0.7134, 0.7238, 0.7086], ["O", 0.665, 0.6397, 0.8161], ["Si", 0.8993, 0.3453, 0.6811], ["O", 0.211, 0.6505, 0.6645], ["O", 0.851, 0.1937, 0.8809], ["O", 0.7491, 0.8196, 0.7552], ["O", 0.0147, 0.7871, 0.6233], ["O", 0.9158, 0.3342, 0.8115], ["O", 0.4501, 0.5915, 0.4098], ["O", 0.0561, 0.5789, 0.4187], ["Si", 0.5804, 0.8629, 0.3776], ["Si", 0.7695, 0.2763, 0.5791], ["Si", 0.2467, 0.7806, 0.6883], ["O", 0.8604, 0.8473, 0.8426], ["O", 0.4596, 0.721, 0.7756], ["Si", 0.9052, 0.9659, 0.4732], ["O", 0.8515, 0.4455, 0.4731], ["Si", 0.5487, 0.8644, 0.7941], ["O", 0.6595, 0.2495, 0.7893], ["O", 0.6186, 0.9606, 0.7466], ["O", 0.2469, 0.8818, 0.6502], ["O", 0.0368, 0.7901, 0.4514], ["O", 0.6153, 0.8235, 0.4287], ["Si", 0.5299, 0.0804, 0.544], ["O", 0.3059, 0.9545, 0.8725], ["Si", 0.2766, 0.8939, 0.5207], ["Si", 0.309, 0.4609, 0.2825], ["O", 0.9742, 0.7795, 0.7797], ["Si", 0.878, 0.7751, 0.6321], ["O", 0.8229, 0.2865, 0.6329], ["O", 0.849, 0.6264, 0.8528], ["O", 0.0445, 0.2035, 0.8427], ["O", 0.6863, 0.6691, 0.394], ["Si", 0.6884, 0.711, 0.3383], ["O", 0.7263, 0.2418, 0.4158], ["Al", 0.8174, 0.3574, 0.7657], ["O", 0.0596, 0.8645, 0.2855], ["O", 0.6257, 0.3825, 0.4393], ["O", 0.4275, 0.5385, 0.5523], ["O", 0.3987, 0.3994, 0.2776], ["O", 0.8919, 0.6201, 0.2733], ["O", 0.4491, 0.2444, 0.7761], ["O", 0.2044, 0.1754, 0.5352], ["O", 0.5855, 0.9889, 0.5357], ["O", 0.2018, 0.9585, 0.7897], ["O", 0.2077, 0.5446, 0.4777], ["O", 0.4081, 0.4719, 0.7945], ["Al", 0.7953, 0.079, 0.7312], ["Si", 0.07, 0.235, 0.424], ["Si", 0.0709, 0.2168, 0.3119], ["Al", 0.7448, 0.0401, 0.5384], ["O", 0.7401, 0.4989, 0.6412], ["O", 0.7634, 0.9849, 0.5972], ["O", 0.6093, 0.1957, 0.2367], ["O", 0.3803, 0.9931, 0.5578], ["O", 0.7551, 0.6881, 0.5991], ["O", 0.4867, 0.7468, 0.6014], ["O", 0.6329, 0.011, 0.3763], ["O", 0.8216, 0.4753, 0.3837], ["Si", 0.899, 0.038, 0.6281], ["Al", 0.1982, 0.5107, 0.6815], ["O", 0.6146, 0.1961, 0.5801], ["O", 0.0281, 0.5286, 0.2319], ["O", 0.2492, 0.583, 0.571], ["O", 0.2168, 0.2244, 0.783], ["O", 0.5297, 0.1401, 0.8721], ["O", 0.8172, 0.421, 0.563], ["Al", 0.6181, 0.8653, 0.6307], ["O", 0.5266, 0.1473, 0.4928], ["O", 0.2557, 0.5223, 0.7399], ["O", 0.618, 0.3263, 0.7063], ["O", 0.4342, 0.3996, 0.4828], ["O", 0.763, 0.365, 0.8832], ["O", 0.0451, 0.3885, 0.6771], ["O", 0.1306, 0.1317, 0.2939], ["Si", 0.7193, 0.5429, 0.8197], ["O", 0.6472, 0.5759, 0.7206], ["Si", 0.3819, 0.6065, 0.5914], ["O", 0.0661, 0.8419, 0.868], ["Si", 0.3792, 0.406, 0.6487], ["O", 0.364, 0.1938, 0.4457], ["O", 0.9666, 0.7177, 0.3651], ["O", 0.1086, 0.9622, 0.3775], ["O", 0.2791, 0.765, 0.5147], ["O", 0.1808, 0.0867, 0.8623], ["O", 0.8959, 0.8826, 0.4232], ["O", 0.2143, 0.2946, 0.4389], ["O", 0.2758, 0.3266, 0.87], ["Si", 0.9112, 0.1918, 0.8292], ["Si", 0.518, 0.9714, 0.7054], ["O", 0.5882, 0.9791, 0.6569], ["O", 0.642, 0.814, 0.336], ["Si", 0.367, 0.4687, 0.8537], ["O", 0.3641, 0.3639, 0.7027], ["Si", 0.6199, 0.1355, 0.3813], ["O", 0.6097, 0.4232, 0.8487], ["O", 0.4279, 0.7753, 0.371], ["Si", 0.661, 0.2852, 0.2836], ["O", 0.8687, 0.0639, 0.6814], ["Si", 0.004, 0.7981, 0.5088], ["O", 0.8429, 0.0859, 0.79], ["O", 0.485, 0.924, 0.9117], ["O", 0.2235, 0.5396, 0.3842], ["Si", 0.5177, 0.4318, 0.313], ["O", 0.0335, 0.347, 0.429], ["O", 0.8131, 0.3767, 0.2769], ["O", 0.8477, 0.7433, 0.6884], ["Al", 0.8997, 0.354, 0.8764], ["O", 0.0313, 0.1471, 0.6036], ["Si", 0.1708, 0.161, 0.5923], ["O", 0.5928, 0.3671, 0.29], ["O", 0.8734, 0.4485, 0.7101], ["Si", 0.0006, 0.8463, 0.4068], ["O", 0.6382, 0.1945, 0.3283], ["O", 0.945, 0.1748, 0.2803], ["Si", 0.4516, 0.9908, 0.8678], ["O", 0.387, 0.8439, 0.7119], ["O", 0.7872, 0.9635, 0.4965], ["O", 0.3025, 0.554, 0.8391], ["Si", 0.1753, 0.2044, 0.8375], ["Al", 0.1111, 0.9993, 0.3186], ["Si", 0.1348, 0.9155, 0.6459], ["O", 0.6159, 0.4869, 0.5509], ["O", 0.3046, 0.961, 0.4676], ["Si", 0.9361, 0.744, 0.305], ["Si", 0.5233, 0.5168, 0.5197], ["O", 0.1357, 0.8557, 0.5368], ["O", 0.481, 0.5384, 0.8913], ["Si", 0.1054, 0.8597, 0.7496], ["Si", 0.5497, 0.2243, 0.746], ["Al", 0.6167, 0.2839, 0.8469], ["O", 0.0481, 0.5656, 0.5317], ["O", 0.9008, 0.6548, 0.5232], ["O", 0.2846, 0.2899, 0.6152], ["O", 0.5221, 0.4881, 0.631], ["O", 0.9969, 0.1113, 0.4573], ["Si", 0.731, 0.7921, 0.8118], ["O", 0.7701, 0.4924, 0.7754], ["Si", 0.5909, 0.6812, 0.4321], ["O", 0.5011, 0.0859, 0.7238], ["O", 0.4767, 0.9284, 0.8198], ["O", 0.4793, 0.0946, 0.4003], ["O", 0.1519, 0.7636, 0.7327], ["O", 0.6111, 0.5838, 0.3078], ["Si", 0.9668, 0.5756, 0.3766], ["Si", 0.9361, 0.5136, 0.2758], ["O", 0.8309, 0.7817, 0.3158], ["Si", 0.1949, 0.6162, 0.5247], ["Si", 0.4193, 0.0963, 0.4522], ["O", 0.8182, 0.2038, 0.5446], ["O", 0.8218, 0.2355, 0.7242], ["O", 0.3267, 0.5115, 0.6418], ["H", 0.5605, 0.2116, 0.2135], ["H", 0.3527, 0.5677, 0.2133], ["H", 0.1017, 0.5208, 0.2374], ["H", 0.8947, 0.213, 0.2871], ["H", 0.5395, 0.8919, 0.9027], ["H", 0.1058, 0.5187, 0.8862], ["H", 0.781, 0.4492, 0.8913], ["H", 0.5411, 0.509, 0.8879]]}, "structure_after_r2scan": {"lattice_angstrom": [[12.271, 0.0, 0.0], [-6.135, 10.627, 0.0], [0.0, 0.0, 27.814]], "sites_fractional": [["Mo", 0.1566, 0.6633, 0.0649], ["Te", 0.8253, 0.3294, 0.0003], ["Te", 0.8263, 0.3313, 0.129], ["Mo", 0.3235, 0.9956, 0.0647], ["Te", 0.9921, 0.6645, 0.9992], ["Te", 0.9904, 0.6642, 0.1292], ["Mo", 0.1597, 0.1649, 0.0646], ["Te", 0.8256, 0.8314, 0.9997], ["Te", 0.8265, 0.8306, 0.13], ["Mo", 0.3271, 0.4975, 0.065], ["Te", 0.9929, 0.1629, 0.9995], ["Te", 0.994, 0.1651, 0.1298], ["Mo", 0.4911, 0.8321, 0.0657], ["Te", 0.161, 0.4976, 0.0003], ["Te", 0.1575, 0.4958, 0.128], ["Mo", 0.4918, 0.3319, 0.0642], ["Te", 0.1585, 0.9973, 0.9997], ["Te", 0.1577, 0.9971, 0.1293], ["Mo", 0.6598, 0.6657, 0.0649], ["Te", 0.3256, 0.3314, 0.9996], ["Te", 0.3262, 0.3308, 0.1296], ["Mo", 0.8279, 0.9976, 0.0655], ["Te", 0.4926, 0.6673, 0.0007], ["Te", 0.4928, 0.6652, 0.1294], ["Mo", 0.6593, 0.1644, 0.0648], ["Te", 0.3226, 0.8284, 0.0007], ["Te", 0.3227, 0.8297, 0.1301], ["Mo", 0.8258, 0.4978, 0.0641], ["Te", 0.4913, 0.1631, 1.0], ["Te", 0.4909, 0.1645, 0.1277], ["Mo", 0.9912, 0.8304, 0.0644], ["Te", 0.6588, 0.4988, 0.9997], ["Te", 0.6591, 0.4974, 0.129], ["Mo", 0.992, 0.329, 0.0641], ["Te", 0.6614, 0.9974, 0.0017], ["Te", 0.6601, 0.9988, 0.1299], ["O", 0.9139, 0.9187, 0.6181], ["Si", 0.9029, 0.5235, 0.5245], ["Al", 0.2828, 0.2546, 0.4852], ["Si", 0.6607, 0.5341, 0.6079], ["O", 0.2903, 0.5177, 0.232], ["O", 0.1028, 0.9361, 0.7021], ["O", 0.1758, 0.0434, 0.616], ["Si", 0.3721, 0.6217, 0.3727], ["O", 0.6092, 0.6361, 0.4856], ["O", 0.1774, 0.3642, 0.3005], ["Si", 0.1882, 0.9619, 0.8483], ["O", 0.4686, 0.3861, 0.3661], ["O", 0.0485, 0.1945, 0.3675], ["O", 0.9628, 0.9039, 0.5109], ["Al", 0.7216, 0.4879, 0.7063], ["O", 0.004, 0.4714, 0.9038], ["Al", 0.3618, 0.3194, 0.7608], ["O", 0.6431, 0.856, 0.8297], ["Si", 0.934, 0.7729, 0.8355], ["O", 0.3861, 0.5805, 0.3193], ["O", 0.0131, 0.5451, 0.3263], ["Si", 0.351, 0.5743, 0.7816], ["Si", 0.1291, 0.4975, 0.4289], ["Si", 0.7516, 0.3819, 0.4316], ["O", 0.6495, 0.7838, 0.6704], ["Al", 0.4784, 0.3551, 0.4255], ["Si", 0.7121, 0.7304, 0.7074], ["O", 0.6614, 0.6437, 0.8136], ["Si", 0.8994, 0.3415, 0.6815], ["O", 0.2107, 0.6505, 0.6637], ["O", 0.8403, 0.1823, 0.8804], ["O", 0.7459, 0.8262, 0.7538], ["O", 0.0129, 0.7879, 0.6234], ["O", 0.9096, 0.3276, 0.8126], ["O", 0.4522, 0.5914, 0.4121], ["O", 0.0565, 0.5776, 0.4188], ["Si", 0.5837, 0.8633, 0.3792], ["Si", 0.7716, 0.2777, 0.5793], ["Si", 0.2451, 0.7805, 0.6878], ["O", 0.8576, 0.8502, 0.8406], ["O", 0.4582, 0.7197, 0.7741], ["Si", 0.9105, 0.9682, 0.4723], ["O", 0.85, 0.4487, 0.4744], ["Si", 0.5426, 0.8631, 0.7937], ["O", 0.657, 0.2505, 0.7858], ["O", 0.6153, 0.9615, 0.7461], ["O", 0.2453, 0.8813, 0.6494], ["O", 0.0383, 0.7881, 0.4523], ["O", 0.6188, 0.8238, 0.4304], ["Si", 0.5316, 0.0822, 0.5437], ["O", 0.2964, 0.9438, 0.8734], ["Si", 0.2786, 0.8943, 0.5212], ["Si", 0.3159, 0.4651, 0.2816], ["O", 0.9709, 0.7794, 0.7787], ["Si", 0.8763, 0.7775, 0.6307], ["O", 0.8241, 0.2836, 0.6328], ["O", 0.8421, 0.6268, 0.851], ["O", 0.043, 0.2038, 0.8441], ["O", 0.6893, 0.6695, 0.3953], ["Si", 0.693, 0.7127, 0.3395], ["O", 0.727, 0.2409, 0.4193], ["Al", 0.8173, 0.3513, 0.7658], ["O", 0.0644, 0.8617, 0.2865], ["O", 0.6242, 0.3819, 0.4389], ["O", 0.4311, 0.54, 0.553], ["O", 0.4057, 0.4039, 0.2765], ["O", 0.8908, 0.6182, 0.2747], ["O", 0.4482, 0.245, 0.7759], ["O", 0.2043, 0.1758, 0.5355], ["O", 0.5888, 0.9929, 0.5332], ["O", 0.1994, 0.9562, 0.7902], ["O", 0.208, 0.5444, 0.4778], ["O", 0.4065, 0.4711, 0.794], ["Al", 0.7945, 0.0725, 0.7314], ["Si", 0.0757, 0.2378, 0.4232], ["Si", 0.0821, 0.2171, 0.3109], ["Al", 0.7481, 0.0443, 0.537], ["O", 0.7441, 0.5037, 0.6428], ["O", 0.7619, 0.9897, 0.5965], ["O", 0.6001, 0.1828, 0.2418], ["O", 0.383, 0.9926, 0.5583], ["O", 0.7517, 0.6868, 0.599], ["O", 0.4848, 0.7493, 0.5999], ["O", 0.6345, 0.0112, 0.3782], ["O", 0.8216, 0.4727, 0.3845], ["Si", 0.8974, 0.0375, 0.6268], ["Al", 0.1978, 0.5111, 0.6814], ["O", 0.6168, 0.1967, 0.5803], ["O", 0.029, 0.5309, 0.2318], ["O", 0.249, 0.5804, 0.5707], ["O", 0.2134, 0.2238, 0.7831], ["O", 0.5128, 0.1372, 0.8642], ["O", 0.8191, 0.4234, 0.5646], ["Al", 0.6158, 0.8689, 0.6293], ["O", 0.5251, 0.1513, 0.4938], ["O", 0.2535, 0.5213, 0.7396], ["O", 0.6085, 0.3276, 0.7034], ["O", 0.4365, 0.3995, 0.4838], ["O", 0.7453, 0.3535, 0.8799], ["O", 0.0458, 0.3868, 0.6765], ["O", 0.1472, 0.1345, 0.2965], ["Si", 0.7135, 0.5451, 0.818], ["O", 0.6468, 0.5825, 0.7185], ["Si", 0.3827, 0.6071, 0.5913], ["O", 0.0589, 0.8403, 0.8675], ["Si", 0.3784, 0.4058, 0.6492], ["O", 0.3632, 0.1942, 0.4456], ["O", 0.9682, 0.7153, 0.3659], ["O", 0.1139, 0.9587, 0.3778], ["O", 0.28, 0.7647, 0.5149], ["O", 0.1796, 0.0859, 0.8621], ["O", 0.9002, 0.8832, 0.4228], ["O", 0.2197, 0.3005, 0.4394], ["O", 0.2765, 0.3268, 0.8694], ["Si", 0.908, 0.1872, 0.8298], ["Si", 0.516, 0.9722, 0.7047], ["O", 0.585, 0.9811, 0.6557], ["O", 0.6466, 0.8157, 0.3378], ["Si", 0.3661, 0.4694, 0.8536], ["O", 0.3613, 0.363, 0.703], ["Si", 0.6234, 0.1369, 0.3831], ["O", 0.6014, 0.4248, 0.8455], ["O", 0.4312, 0.7747, 0.3726], ["Si", 0.6623, 0.2837, 0.2844], ["O", 0.8674, 0.057, 0.681], ["Si", 0.0066, 0.7996, 0.5093], ["O", 0.8446, 0.0824, 0.7897], ["O", 0.4879, 0.934, 0.9104], ["O", 0.2259, 0.5397, 0.3847], ["Si", 0.5217, 0.4339, 0.3129], ["O", 0.0349, 0.3465, 0.4291], ["O", 0.8131, 0.3753, 0.2751], ["O", 0.8485, 0.7568, 0.6873], ["Al", 0.8826, 0.3413, 0.8785], ["O", 0.0308, 0.149, 0.6035], ["Si", 0.1698, 0.1617, 0.5925], ["O", 0.5972, 0.3682, 0.2919], ["O", 0.8714, 0.442, 0.711], ["Si", 0.004, 0.8446, 0.407], ["O", 0.6461, 0.2002, 0.3312], ["O", 0.9551, 0.1643, 0.2792], ["Si", 0.4435, 0.9882, 0.8659], ["O", 0.3856, 0.8439, 0.7111], ["O", 0.7944, 0.9698, 0.4958], ["O", 0.3014, 0.554, 0.8383], ["Si", 0.1735, 0.2038, 0.838], ["Al", 0.1223, 0.9981, 0.3186], ["Si", 0.1337, 0.9157, 0.6461], ["O", 0.6165, 0.4837, 0.552], ["O", 0.3064, 0.9616, 0.4681], ["Si", 0.9384, 0.7435, 0.3054], ["Si", 0.5259, 0.5161, 0.5206], ["O", 0.1383, 0.8575, 0.5375], ["O", 0.4794, 0.5434, 0.8908], ["Si", 0.1035, 0.8595, 0.7498], ["Si", 0.5462, 0.2251, 0.7435], ["Al", 0.6025, 0.2829, 0.8419], ["O", 0.0489, 0.5661, 0.532], ["O", 0.9027, 0.6573, 0.5249], ["O", 0.2831, 0.2908, 0.6154], ["O", 0.5214, 0.4848, 0.6315], ["O", 0.0045, 0.1125, 0.4559], ["Si", 0.7279, 0.796, 0.8106], ["O", 0.7631, 0.494, 0.7732], ["Si", 0.594, 0.6813, 0.4334], ["O", 0.4967, 0.0863, 0.7216], ["O", 0.4655, 0.9226, 0.8178], ["O", 0.4817, 0.0959, 0.4013], ["O", 0.1497, 0.7632, 0.7318], ["O", 0.6172, 0.5859, 0.3089], ["Si", 0.9666, 0.5727, 0.3766], ["Si", 0.9361, 0.5123, 0.2753], ["O", 0.8361, 0.7841, 0.3178], ["Si", 0.1955, 0.6157, 0.5247], ["Si", 0.4196, 0.0979, 0.4525], ["O", 0.8207, 0.2081, 0.5435], ["O", 0.8223, 0.2296, 0.7237], ["O", 0.3288, 0.5134, 0.6419], ["H", 0.5729, 0.2017, 0.2119], ["H", 0.3608, 0.5767, 0.2127], ["H", 0.1034, 0.5233, 0.2347], ["H", 0.9077, 0.2071, 0.2786], ["H", 0.5703, 0.9429, 0.9072], ["H", 0.0868, 0.515, 0.89], ["H", 0.7598, 0.4318, 0.8939], ["H", 0.536, 0.5098, 0.8923]]}, "definitions": "The barrier for holes is the channel's valence edge less the insulator's, and that for electrons is the insulator's conduction edge less the channel's. By our own rule, the glass's valence edge passes over one filled level for every 20 anions, which in oxides usually puts it 0.2 to 0.7 eV under the highest, and with nitrogen can put it further. Its conduction edge passes over up to as many empty levels that are spread over fewer than ten atoms.", "run_times": ["r²SCAN and HSE06 on the channel in our DFT code, 2 runs (3 to 12 atoms): 17 to 235 s each on 16 vCPUs (AMD EPYC, Intel Xeon).", "melt, quench and vibrations of the glass with PET-MAD, 6 runs (116 atoms): 2,184 to 2,346 s each on 4 vCPUs (AMD EPYC).", "r²SCAN relaxation of the glass in our DFT code, 6 runs (116 atoms): 107 to 225 s each on 16 vCPUs (AMD EPYC, Intel Xeon).", "levels of the glass in our DFT code, once with HSE06 and twice with dielectric-dependent PBE0, 6 runs (116 atoms): 189 to 423 s each on 16 vCPUs (AMD EPYC).", "melt and quench of the film with PET-MAD, 16 runs (186 atoms): 1,170 to 4,324 s each on 4 vCPUs (AMD EPYC, Intel Xeon).", "relaxation of the sheet on the film with PET-MAD and D3, 16 runs (222 atoms): 430 to 1,488 s each on 4 vCPUs (AMD EPYC, Intel Xeon).", "r²SCAN+rVV10 relaxation of the stack in our DFT code, 16 runs (222 atoms): 100 to 202 s each on 16 vCPUs (AMD EPYC, Intel Xeon)."]}